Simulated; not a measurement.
{"formula": "RuGa", "space_group": "Pm-3m", "property": "relaxed structure and ground state", "method": {"name": "rVV10", "program": "VASP 6.6.1", "in_general": "The crystal is relaxed with density functional theory in VASP, a plane-wave PAW code, using rVV10, a nonlocal van der Waals functional, with spin. DFT starts from a learned potential's guess (PET-MAD or PET-OMat) where that lies near the starting structure, and from the starting structure too where the guess goes far. A few collinear magnetic orders are tried wherever a moment survives, and the relaxation keeps the starting symmetry unless such an order lowers it. All this is at 0 K, for perfectly ordered crystals, without zero-point energy, spin–orbit coupling or a Hubbard U. VASP gives the energies, forces and stresses, and our own optimiser moves the atoms and the cell, with the stress corrected for the finite cutoff."}, "structure": {"cell": {"a": 3.052}, "sites": [["Ru", "1a", 0, 0, 0], ["Ga", "1b", 0.5, 0.5, 0.5]], "relaxed_in": "rVV10", "starting_structure": "a measured one from the Crystallography Open Database", "before_relaxation": {"space_group": "Pm-3m", "cell": {"a": 3.01}, "sites": [["Ru", "1a", 0, 0, 0], ["Ga", "1b", 0.5, 0.5, 0.5]]}}, "values": {"volume_Å3_per_atom": 14.21, "density_g_per_cm3": 9.98, "formation_energy_eV_per_atom": -0.211, "band_gap_eV": 0.0, "magnetic_order": "none"}, "measured": ["Measured at an unlisted temperature: a = 3.010 Å (Monatshefte für Chemie 94, 838, 1963; COD 1523920). The relaxed volume is 4.2% larger."], "notes_on_the_results": {"notes": ["Relaxed RuGa: space group Pm-3m, 2 atoms in the primitive cell, 14.21 Å³ per atom, 9.98 g/cm³", "Neighbours: Ru has 8 Ga at 2.64 Å and 6 Ru at 3.05 Å. Ga has 8 Ru at 2.64 Å and 6 Ga at 3.05 Å.", "Formation energy: −0.211 eV per atom, from hcp Ru (space group P6_3/mmc) and α-Ga (space group Cmce).", "Magnetism: no moments. No lower state came from starting with parallel or opposed spins.", "Band gap (rVV10): none, so it is a metal. The density of states at the Fermi level, averaged over about 0.1 eV, is 1.02 per eV per atom."]}, "run_times": {"this_calculation": ["VASP, rVV10 single point, 8 runs (light settings): from 12 s (2 atoms, 1,372 k-points) to 56 s (4 atoms, 1,024 k-points, spin-polarised) on 16 vCPUs, summing to 4.0 min.", "The learned potential PET-OMat, finite-difference Hessian to precondition DFT's relaxation, 2 runs (2 atoms): 10 s each on 4 vCPUs (AMD EPYC).", "VASP, rVV10 relaxation, 2 runs (2 atoms, 3 steps): 46 s (4,000 k-points) and 89 s (13×13×13 k-mesh) on 16 vCPUs (AMD EPYC).", "VASP, rVV10 single point with band energies (2 atoms, 1,458 k-points, bands at 140 k-points): 20 s on 16 vCPUs (AMD EPYC).", "Together these used 1.8 vCPU-hours."]}}